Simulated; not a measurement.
{"formula": "Th5Pb3", "space_group": "P6_3/mcm", "property": "Bader charges", "method": {"name": "r²SCAN, with Bader's analysis of the density", "program": "our DFT code", "known_error": "In our tests on over 100 crystals, our DFT code's and VASP's mean charges of an element differed by 0.01 e in the median, and by about 0.3 e at most, in perchlorates, where our DFT code's match a calculation with all the electrons."}, "notes": ["Sites are numbered by element in the order of the structure's list, and are given only where an element's atoms differ by 0.05 e or more.", "A Bader charge is not an oxidation state: in a salt it's usually smaller, and in an alloy it also counts how the atoms share the space.", "Our own script averages the atoms' charges, and gives any maximum of the density on a bond between two like atoms of a non-metal or metalloid to those atoms.", "Electrons between the atoms, as in an electride, count as an atom's unless the density has a maximum there.", "The values leave out spin–orbit coupling."], "values": {"mean_charges_e": {"Th": 0.99, "Pb": -1.65}, "charges_of_unlike_sites_e": {"Th1": 0.89, "Th2": 1.06}, "mean_basin_volumes_Å3": {"Th": 30.5, "Pb": 35.0}}, "structure": {"cell": {"a": 9.545, "c": 6.528}, "sites": [["Th", "4d", "1/3", "2/3", 0], ["Th", "6g", 0.2548, 0, 0.25], ["Pb", "6g", 0.6141, 0, 0.25]], "relaxed_in": "r²SCAN", "starting_structure": "a calculated one from the Materials Project"}, "ground_state": {"method": "r²SCAN", "program": "our DFT code", "energy_above_hull_meV_per_atom": 30, "magnetic_order": "none"}, "run_times": {"this_property": ["Our DFT code, r²SCAN single point with Bader charges (16 atoms, 216 k-points): 67 s on 4 vCPUs (AMD EPYC)."]}}